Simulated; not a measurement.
{"formula": "AlC4N2H4Br3", "space_group": "C2/c", "property": "lattice thermal conductivity", "of": {"temperature_K": 600}, "method": {"name": "the phonons' Boltzmann equation with three-phonon, four-phonon and isotope scattering, and wave-like tunnelling between branches, on forces from r²SCAN+rVV10", "program": "The DFT code, phono3py 4.13 and FourPhonon 1.3, with our own scripts for the force constants", "known_error": "In our tests near 300 K, some in PBEsol, crystals that were too anharmonic for this method or had imaginary modes came out at 0.3 to 4 times the measured value."}, "notes": ["An element's sites are numbered in the order in which the structure lists them.", "Wavevectors q are in the reciprocal axes of the conventional cell.", "The remaining notes are on the crystal's structure and ground state.", "The gap in r²SCAN+rVV10 is typically 20 to 30% too narrow, by our tests."], "caution": "Some of these results are doubtful; see the notes after them.", "structure": {"cell": {"a": 11.09, "b": 6.696, "c": 11.673, "beta": 103.91}, "sites": [["Al", "4e", 0, 0.2142, 0.25], ["C", "8f", 0.1691, 0.0998, 0.4857], ["C", "8f", 0.2361, 0.384, 0.4131], ["N", "8f", 0.1548, 0.2331, 0.3981], ["H", "8f", 0.1051, 0.0245, 0.9746], ["H", "8f", 0.2258, 0.4943, 0.3438], ["Br", "4e", 0, 0.8666, 0.25], ["Br", "8f", 0.1141, 0.3655, 0.1291]], "relaxed_in": "r²SCAN+rVV10", "starting_structure": "a measured one from the Crystallography Open Database"}, "values": {"conductivity_W_per_m_K": null}, "ground_state": {"method": "r²SCAN+rVV10", "program": "dft", "energy_above_hull_meV_per_atom": 199, "magnetic_order": "none"}, "notes_on_the_results": {"notes": ["The conductivity isn't settled, since the calculation gives its phonons a mean width of 45.6% of their frequencies, counting none as over 100%, which is too wide for the method, whose limit is 8%. That width may be the method's error, since the crystal has stiff bonds, with phonons up to 3210 cm⁻¹, and where such bonds swing, as in a molecular ion, this method can overstate four-phonon scattering. Without four-phonon scattering, whose calculated rates are unsure once they are so high, the mean width would be 3.6%. The fitted force constants give no imaginary phonon.", "Much of the heat would pass by tunnelling between modes, which this method overestimates in a crystal of weakly bound layers, chains or molecules. The solution itself came to 1.36 W/(m K), as a mean over directions. That and the figures below may be far off, and count as no values. In our tests, crystals that were too anharmonic mostly came out at 0.4 to 0.9 times their measured conductivities, but CuI at 4 times. The force constants were fitted to the forces in 70 randomly displaced supercells, with Born charges found by perturbation theory with r²SCAN.", "By direction, the solution came to 0.98 W/(m K) along a, 1.71 along b and 1.21 along c, and its principal values are 0.80, 1.56 and 1.71. The lowest lies 29° from a. The lowest isn't settled, since much of it is tunnelling between modes, which this method overestimates across weakly bound layers or chains. The middle principal value, 1.56, may be too high, since 87% of it is tunnelling between modes, which this method overestimates across weakly bound chains or molecules.", "The heat capacity is 1.96 MJ/(m³ K). In displacements as large as classical thermal motion's, the cubic forces are 17% of the harmonic ones. The strongest bonds set that figure, which says little of a loosely held atom. Over all the modes, most of which carry little heat, the phonons' widths are on average 45.6% of their frequencies, and would be 3.6% without four-phonon scattering. Four-phonon collisions make 55% of the scattering of those that carry the heat.", "Half of the heat is carried by phonons below 184 cm⁻¹, and nine tenths below 296, in a spectrum that reaches 3210 and whose widest gap runs from 1647 to 3199. Half is carried by free paths of over 1.0 nm, in modes that hold 1.1% of the heat capacity. Half is carried by phonons that are faster than 2.2 km/s, and half by those that live longer than 0.48 ps. These medians follow whichever modes still carry the heat, so more scattering can raise them.", "By frequency, in steps of 50 cm⁻¹ from zero, the shares of the heat are 43, 3, 1, 7, 28, 8, 2, 0 and 5%, with 2% above 450. By branch, counted from the lowest at each wavevector, the first 6 carry 8, 10, 23, 1, 1 and 0%, and the other 78 together 57%.", "These are the 8 modes with the largest shares of the heat on this mesh of 210 wavevectors, each with its number of equivalent wavevectors, its frequency, speed and lifetime, and their joint share: branch 3 at q = (1/5, 1/7, 0), ×4, 29 cm⁻¹, 4.4 km/s, 1.6 ps, 9.5%; branch 3 at q = (1/5, 0, 0), ×2, 27 cm⁻¹, 5.0 km/s, 1.6 ps, 5.8%; branch 3 at q = (1/5, 0, −1/3), ×2, 25 cm⁻¹, 3.7 km/s, 0.87 ps, 2.8%; branch 2 at q = (1/5, 1/7, −1/3), ×4, 25 cm⁻¹, 3.7 km/s, 0.52 ps, 2.5%; branch 3 at q = (0, 1/7, 0), ×2, 18 cm⁻¹, 2.5 km/s, 2.1 ps, 2.4%; branch 1 at q = (0, 1/7, 0), ×2, 7 cm⁻¹, 1.1 km/s, 6.9 ps, 1.5%; branch 2 at q = (1/5, 0, 1/3), ×2, 20 cm⁻¹, 1.7 km/s, 2.7 ps, 1.4%; branch 1 at q = (1/5, 0, 0), ×2, 9 cm⁻¹, 1.6 km/s, 3.1 ps, 1.1%. The modes nearest Γ also stand for the longer waves that the mesh misses, so their shares, and those of the lowest frequencies, depend on the mesh. The four-phonon rates are sampled at random, so the lifetime and share of a mode that is scattered mostly that way can be far off.", "It would be 32% higher without four-phonon scattering, the same with one isotope of each element, and the same by relaxation times, which treat every collision as resisting the flow. Tunnelling between modes gives 93% of it, or 1.3 W/(m K), which is left out of the shares of the heat above. In grains of 100 nm, whose walls scatter every phonon, it is 1.36 W/(m K), or 100% as much. That includes 1.3 W/(m K) of tunnelling, which was calculated again with the walls' scattering added to the modes' widths. Of the heat in those grains, tunnelling aside, half is carried below 196 cm⁻¹ and nine tenths below 297, and the lowest three branches carry 40%. Tunnelling isn't calculated again for the mean values without four-phonon scattering and with one isotope of each element, but is held at 1.3 W/(m K).", "By the fitted force constants, the lowest optical mode at Γ is 37 cm⁻¹, with 91% of its kinetic energy on Br (67% on Br1 and 24% on Br2); and the lowest mode of the waves that double the cell, at q = (0, 0, 1/2), is 23 cm⁻¹, with 75% of its kinetic energy on Br (44% on Br2 and 31% on Br1) and 11% on C. Under 40 cm⁻¹ the fit can be off by tens of cm⁻¹, and can hide a weak instability. A mode can be low because its atoms are heavy, so these shares needn't show which atom is held most loosely.", "At 600 K its phonons are strongly damped. Heat then also shifts their frequencies, which is left out, and can change the value by a third or more. The widths and the four-phonon share may be too high, and the conductivity too low, since the crystal has stiff bonds, with phonons up to 3210 cm⁻¹, and where such bonds swing, as in a molecular ion, this method can overstate four-phonon scattering. Hydrogen's zero-point motion is large, and its effect on the force constants is left out. In our test, r²SCAN gave LiH 1.5 times its measured conductivity, and NaH 3 times a pressed pellet's.", "A separate calculation of its harmonic spectrum, by frozen waves, found no imaginary mode at its own wavevectors."]}, "run_times": {"this_property": ["Drawing of randomly displaced supercells: 3 s on 4 vCPUs (AMD EPYC).", "r²SCAN+rVV10 single point, 74 runs: from 5 s (84 atoms, 4 k-points) to 21 s (140 atoms, 4 k-points) on 16 vCPUs, summing to 13 min.", "r²SCAN DFPT permittivity and Born charges with their ground state (28 atoms, 42 k-points, further k-points of its own for the field's response): 18 s on 16 vCPUs (AMD EPYC).", "phono3py and FourPhonon, phonon Boltzmann transport with three-phonon scattering and randomly sampled four-phonon processes, after a fit of force constants to given forces (28 atoms, 210 three-phonon q-points): 7.5 min on 16 vCPUs (AMD EPYC).", "Together these used 5.5 vCPU-hours."]}}